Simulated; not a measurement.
{"formula": "Hf2Ti3P2", "space_group": "C2/m", "property": "plasma frequency and Fermi velocity", "method": {"name": "r²SCAN", "program": "The DFT code and BoltzTraP2 26.3.1", "known_error": "In our tests on 28 metals, its plasma frequencies missed the measured ones by 13% in the median and were mostly too high, most of all in the magnets Fe and FeSn, at 1.7 and 2.6 times the measured."}, "notes": ["BoltzTraP2 interpolated the bands from 11236 irreducible k-points. The sums over the Fermi surface are at 300 K, without spin–orbit coupling, averaged over magnetic domains. The plasma frequency is Drude's, unscreened. All electrons are taken to have one mean free path λ, which isn't calculated. Correlations that make electrons heavier are left out.", "These are the figures of the magnetic order that is given, and can change much with that order."], "caution": "The crystal's structure or ground state is in some doubt; see the notes after the results.", "structure": {"cell": {"a": 9.885, "b": 3.546, "c": 7.093, "beta": 111.55}, "sites": [["Hf", "4i", 0.3586, 0, 0.1985], ["Ti", "2a", 0, 0, 0], ["Ti", "4i", 0.1259, 0, 0.4464], ["P", "4i", 0.3399, 0, 0.7849]], "relaxed_in": "r²SCAN", "starting_structure": "a calculated one from the Alexandria database"}, "values": {"plasma_frequency_eV": 1.95, "rms_fermi_velocity_1e5_m_per_s": 1.97, "resistivity_times_mean_free_path_1e-16_ohm_m2": 29.1, "lowest_plasma_frequency_eV": 1.75, "highest_plasma_frequency_eV": 2.1, "resistivity_times_mean_free_path_along_best_axis_1e-16_ohm_m2": 25.7, "resistivity_times_mean_free_path_along_worst_axis_1e-16_ohm_m2": 36.7}, "ground_state": {"method": "r²SCAN", "program": "dft", "energy_above_hull_meV_per_atom": 67, "magnetic_order": "antiferromagnetic", "kind_of_order_is_decided_in_this_method": false}, "notes_on_the_results": {"notes": ["The plasma frequency is 2.10 eV at 8° from [10−1], 1.99 along b and 1.75 at 20° from the normal to the ab plane, with a root mean square of 1.95. On their own k-mesh, these sums have 0.62 states per eV and atom at the Fermi level.", "The resistivity times λ is 25.7 × 10⁻¹⁶ Ω m² along [10−1], 27.1 along b and 36.7 at 20° from [101], with a harmonic mean of 29.1.", "The remaining notes are on the crystal's structure and ground state.", "The magnetic order is undecided, since the lowest states are too close to rank with confidence. DFT often gives a metal weak moments that the real one lacks, so this one's may not be real."]}, "run_times": {"this_property": ["r²SCAN single point with band energies, 29 runs (14 atoms, 400 k-points, spin-polarised): from 73 s (bands at 182 k-points) to 4.0 min (bands at 749 k-points) on 16 vCPUs, summing to 69 min.", "BoltzTraP2, band interpolation and Boltzmann transport, 3 runs (14 atoms, 16 bands): from 6 s (182 irreducible k-points) to 13 s (1,406 irreducible k-points) on 4 vCPUs (AMD EPYC), summing to 27 s.", "BoltzTraP2, band interpolation and Boltzmann transport, 2 runs (14 atoms, 16 bands): 45 s (3,826 irreducible k-points) and 4.8 min (11,236 irreducible k-points) on 32 vCPUs.", "Together these used 22 vCPU-hours."]}}